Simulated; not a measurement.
{"material": "amorphous Si₆₄Sr₂₉Al₇ oxide", "nominal_atomic_percent": {"Al": 2.62, "O": 62.62, "Si": 23.93, "Sr": 10.84}, "how_its_cells_were_made": "The learned potential PET-MAD-S 1.6 cooled 6 melts of about 99 atoms (starting temperature 3400 to 4200 K) at 75 to 93 K/ps, with its pressure corrected to DFT's, to 45% of their starting temperature, and then to 300 K in a few ps. VASP, in r²SCAN+rVV10 without spin, then relaxed each glass's atoms and volume at 0 K. Springs kept the hot anions from pairing. So fast a quench leaves more disorder than a real glass has, and the composition may really crystallise or unmix.", "cell": "Number 4 of 6. One cell's values scatter about the glass's.", "atoms_in_the_cell": {"Al": 2, "O": 62, "Si": 24, "Sr": 11}, "structure": {"method": "A learned potential's quench, last relaxed in r²SCAN+rVV10 by our DFT code.", "cubic_cell_side_angstrom": 11.158, "positions_angstrom": {"Al": [[2.77, 2.09, 8.1], [3.9, 7.3, 0.67]], "O": [[6.22, 10.87, 0.67], [5.06, 11.15, 5.75], [0.6, 4.12, 1.02], [7.99, 3.41, 2.89], [8.42, 9.93, 4.75], [1.9, 1.49, 9.5], [7.62, 3.92, 6.06], [10.66, 0.14, 0.63], [0.48, 4.76, 5.82], [3.89, 10.8, 2.21], [5.25, 2.66, 5.52], [6.51, 7.17, 5.63], [2.16, 7.29, 0.65], [9.61, 5.58, 1.69], [4.47, 7.11, 10.23], [5.59, 3.63, 1.88], [4.3, 9.61, 9.14], [4.12, 1.37, 10.82], [4.29, 5.94, 1.72], [5.93, 4.78, 4.15], [1.3, 7.19, 4.86], [0.78, 2.78, 3.34], [10.9, 10.63, 8.77], [8.08, 7.02, 11.15], [10.94, 6.88, 7.11], [3.01, 9.47, 6.2], [1.27, 5.24, 8.37], [10.99, 6.17, 10.85], [8.53, 0.08, 9.72], [9.49, 3.77, 10.84], [0.12, 8.78, 0.51], [1.09, 7.75, 9.38], [8.0, 6.37, 8.54], [10.76, 9.44, 5.66], [1.78, 3.06, 7.08], [9.15, 8.66, 9.41], [8.43, 0.2, 2.49], [4.02, 3.99, 11.02], [3.98, 7.01, 5.34], [9.92, 6.53, 4.71], [1.28, 10.23, 2.41], [6.34, 2.69, 10.21], [7.07, 5.82, 2.12], [2.26, 7.49, 7.14], [6.63, 8.51, 9.52], [1.82, 1.84, 0.98], [8.77, 10.1, 7.26], [8.55, 8.0, 2.34], [2.73, 0.24, 4.43], [6.75, 1.37, 7.32], [9.9, 0.91, 5.71], [2.94, 8.8, 3.87], [2.93, 0.72, 7.03], [2.95, 3.75, 2.31], [10.4, 3.48, 7.9], [2.06, 10.64, 11.09], [5.22, 5.05, 6.62], [7.05, 1.02, 4.58], [4.22, 2.8, 8.65], [4.88, 8.59, 1.4], [6.24, 9.98, 3.16], [5.0, 7.46, 7.76]], "Si": [[6.1, 4.09, 5.64], [4.19, 4.37, 1.43], [1.44, 3.11, 1.94], [0.82, 7.44, 10.98], [6.75, 4.37, 2.8], [0.59, 4.11, 7.38], [2.66, 7.98, 5.48], [0.07, 6.34, 5.55], [0.71, 10.32, 0.85], [8.38, 6.63, 1.55], [9.37, 10.2, 8.78], [1.13, 6.82, 8.05], [7.96, 7.53, 9.61], [3.47, 10.96, 5.84], [4.75, 2.8, 10.16], [7.55, 10.87, 3.72], [5.02, 8.18, 9.19], [5.22, 6.68, 6.4], [2.54, 1.06, 10.94], [10.4, 4.84, 0.46], [5.33, 10.12, 1.75], [9.6, 10.54, 5.86], [2.72, 10.26, 3.2], [6.12, 1.26, 5.89]], "Sr": [[10.64, 8.55, 3.48], [8.6, 7.68, 6.47], [6.1, 0.1, 9.26], [2.66, 2.93, 4.8], [8.57, 9.8, 0.65], [9.58, 2.97, 4.71], [7.71, 1.98, 0.98], [1.97, 9.9, 8.44], [7.94, 3.9, 8.49], [5.66, 7.45, 3.45], [10.59, 1.7, 9.77]]}}, "density": {"method": "The volume that VASP's r²SCAN+rVV10 gave after the learned potential's quench.", "known_error": "It was 4% from the measured density (root mean square) in 45 oxide glasses and dense films.", "g_per_cm3": 3.21}, "thermal_conductivity": {"method": "Calculated by the harmonic theory of Allen and Feldman, in r²SCAN+rVV10 without spin, by our plane-wave PAW DFT code. That relaxed the cell's atoms again at its volume, to 0.003 eV/Å, and found its force constants by perturbation theory, at 500 eV and Γ. They were interpolated to 4×4×4 wavevectors, with the long-ranged forces of the Born charges. A mode's diffusivity sums its couplings to the others by the heat flux, and we gave that sum's delta function a Gaussian's standard deviation of 1.4 meV, which is four spacings of the lower half of the modes. The modes have Bose–Einstein statistics, and the structure is frozen at every temperature. Anharmonicity, the long free paths of sound waves, any electrons' heat and a film's interfaces are left out.", "known_error": "It usually reads low, and it failed its check on films. For about 55 bulk oxide glasses at room temperature, it gave a median 0.8 of the measured value, and 0.65 to 1.1 for eight in ten. About a quarter of those were measured as diffusivities, which we multiplied by our own heat capacities. For 19 oxide and nitride films the median was 0.8 too, but that range was 0.5 to 1.6, and it predicted the changes between one laboratory's films no better than assuming none. In–Zn and In–Ga–Zn oxides read 0.45 to 0.75, and no oxide of Hf or Zr could be checked. Other temperatures are nearly unchecked, and the cold values can be much lower still, as Si₃N₄'s was at 100 K.", "at_300_k_w_per_m_k": 0.705, "along_x_y_and_z_at_300_k_w_per_m_k": [0.607, 0.742, 0.766], "by_temperature_w_per_m_k": {"100 K": 0.387, "150 K": 0.509, "200 K": 0.594, "250 K": 0.657, "300 K": 0.705, "400 K": 0.773, "500 K": 0.816, "600 K": 0.844}}, "dielectric_response": {"method": "Perturbation theory in r²SCAN+rVV10 by our DFT code, on a shifted 2×2×2 mesh, with the ions' part from the harmonic modes at Γ. One soft mode can dominate that part in a cell.", "known_error": "These weren't themselves checked against measurements. In 356 oxide cells both constants were a median 2% above those of a method in VASP, whose static constant erred by about 25% against measured oxides. That one was 1.6 to 1.8 times too high for five of nine films with much La or Zr, and only 0.4 to 0.6 of the four highest measured constants, those of Nb₂O₅, SrTa₂O₆, LaLuO₃ and a bismuth borate.", "electronic_dielectric_constant": 2.55, "static_dielectric_constant": 7.41, "mean_born_charges_e": {"Al": 2.72, "O": -1.73, "Si": 3.14, "Sr": 2.44}}, "run_times": ["r²SCAN+rVV10 relaxation, perturbation theory with a field and Allen–Feldman sums in our DFT code (99 atoms): 469 s on 16 vCPUs (AMD EPYC)."]}